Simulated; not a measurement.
{"formula": "Hf3O3N2", "space_group": "Cmcm", "property": "lattice thermal conductivity", "of": {"temperature_K": 600}, "method": {"name": "the phonons' Boltzmann equation with three-phonon, four-phonon and isotope scattering, and wave-like tunnelling between branches, on forces from r²SCAN", "program": "The DFT code, phono3py 4.13 and FourPhonon 1.3, with our own scripts for the force constants", "known_error": "In our test of r²SCAN near 300 K on 44 crystals that are bonded in three dimensions, it lay typically 13% above single crystals' measured values and 50% above polycrystals', and one in ten was off by a factor of 2."}, "notes": ["The crystal is taken as perfectly ordered, and any mixing of its elements on one kind of site, as in a solid solution, would usually lower the conductivity, and greatly if their masses differ widely.", "The conductivity is a mean over directions, for the perfect lattice as it is at 0 K, whether or not that survives to this temperature.", "The force constants were fitted to the forces in 86 randomly displaced supercells, with Born charges found by perturbation theory with r²SCAN.", "The strongest bonds set the cubic forces' share, which says little of a loosely held atom.", "The carriers' medians are weighted by the heat that each mode carries, and that of the free path needn't be the product of the other two. These medians follow whichever modes still carry the heat, so more scattering can raise them.", "Branches are counted from the lowest at each wavevector.", "The phonons' mesh has 550 wavevectors, and a listed mode's share of the heat is that of all its equivalent wavevectors together. The modes nearest Γ also stand for the longer waves that the mesh misses, so their shares, and those of the lowest frequencies, depend on the mesh.", "Tunnelling between branches is in the conductivity, and is left out of the shares of the heat and of the medians.", "The grains' walls are taken to scatter every phonon. The values by axis within one grain have the bulk crystal's tunnelling.", "An element's sites are numbered in the order in which the structure lists them.", "Wavevectors q are in the reciprocal axes of the conventional cell. After ≡ comes the shortest equivalent one.", "The values leave out spin–orbit coupling.", "The remaining notes are on the crystal's structure and ground state.", "The gap in r²SCAN is typically 20 to 30% too narrow, by our tests."], "caution": "The crystal's structure or ground state is in some doubt; see the notes after the results.", "structure": {"cell": {"a": 4.031, "b": 10.51, "c": 10.535}, "sites": [["Hf", "4c", 0, 0.1918, 0.25], ["Hf", "8f", 0, 0.1438, 0.5571], ["O", "4c", 0, 0.7519, 0.25], ["O", "8f", 0, 0.0436, 0.116], ["N", "8f", 0, 0.3008, 0.0789]], "relaxed_in": "r²SCAN", "starting_structure": "a calculated one from the Materials Project"}, "values": {"conductivity_W_per_m_K": 7.3, "conductivity_by_axis_W_per_m_K": {"a": 7.8, "b": 5.7, "c": 8.2}, "isotopically_pure_conductivity_W_per_m_K": 7.3, "conductivity_in_100_nm_grains_W_per_m_K": 4.7, "conductivity_by_axis_within_one_100_nm_grain_W_per_m_K": {"a": 5.3, "b": 3.3, "c": 5.4}, "frequency_below_which_heat_is_carried_in_100_nm_grains_cm-1": {"50%": 81, "90%": 247}, "percent_of_heat_by_the_lowest_three_branches_in_100_nm_grains": 53, "lattice_thermal_diffusivity_mm2_per_s": 2.7, "isochoric_heat_capacity_MJ_per_m3_K": 2.73, "heat_carriers": {"median_free_path_nm": 45, "median_speed_km_per_s": 2.8, "median_lifetime_ps": 13, "percent_of_heat_capacity_that_carries_half_the_heat": 0.76}, "frequency_below_which_heat_is_carried_cm-1": {"50%": 59, "90%": 185}, "percent_of_heat_by_frequency_cm-1": {"0 to 50": 42, "50 to 100": 34, "100 to 150": 9, "150 to 200": 6, "200 to 250": 2, "250 to 300": 0, "300 to 350": 1, "350 to 400": 1, "over 400": 5}, "percent_of_heat_by_branch": {"1": 30, "2": 21, "3": 17, "4": 4, "5": 5, "6": 1, "7 to 48": 21}, "modes_that_carry_the_most_heat": [{"branch": 1, "at": "q = (1/11, 0, 0)", "equivalent_wavevectors": 2, "frequency_cm-1": 16, "speed_km_per_s": 2.3, "lifetime_ps": 340, "percent_of_heat": 3.7}, {"branch": 1, "at": "q = (0, 1/5, 1/5)", "equivalent_wavevectors": 4, "frequency_cm-1": 26, "speed_km_per_s": 3.1, "lifetime_ps": 120, "percent_of_heat": 3.5}, {"branch": 1, "at": "q = (0, 1/5, 0)", "equivalent_wavevectors": 2, "frequency_cm-1": 13, "speed_km_per_s": 2.0, "lifetime_ps": 470, "percent_of_heat": 3.3}, {"branch": 2, "at": "q = (1/11, 1/5, 1/5)", "equivalent_wavevectors": 8, "frequency_cm-1": 38, "speed_km_per_s": 3.3, "lifetime_ps": 46, "percent_of_heat": 2.9}, {"branch": 2, "at": "q = (0, 0, 1/5)", "equivalent_wavevectors": 2, "frequency_cm-1": 22, "speed_km_per_s": 3.4, "lifetime_ps": 140, "percent_of_heat": 2.8}, {"branch": 2, "at": "q = (1/11, 0, 0)", "equivalent_wavevectors": 2, "frequency_cm-1": 26, "speed_km_per_s": 3.3, "lifetime_ps": 97, "percent_of_heat": 2.2}, {"branch": 3, "at": "q = (0, 1/5, 0)", "equivalent_wavevectors": 2, "frequency_cm-1": 38, "speed_km_per_s": 6.0, "lifetime_ps": 37, "percent_of_heat": 2.2}, {"branch": 2, "at": "q = (0, 1/5, 1/5)", "equivalent_wavevectors": 4, "frequency_cm-1": 32, "speed_km_per_s": 3.4, "lifetime_ps": 59, "percent_of_heat": 2.1}], "heat_capacity_weighted_anharmonic_linewidth_percent_of_frequency": 3.3, "cubic_forces_at_classical_thermal_displacements_percent_of_harmonic": 17, "four_phonon_percent_of_heat_carrying_phonons_scattering": 9, "tunnelling_percent_of_conductivity": 7}, "ground_state": {"method": "r²SCAN", "program": "dft", "energy_above_hull_meV_per_atom": 25, "magnetic_order": "none"}, "notes_on_the_results": {"notes": ["The conductivity would be 10% higher without four-phonon scattering, and unchanged in the relaxation-time approximation.", "Our own correction for the longest sound waves, which phono3py's mesh samples poorly, gives 13% of the conductivity.", "Tunnelling isn't calculated again for the mean values without four-phonon scattering, with one isotope of each element and in grains, but is held at 0.52 W/(m K).", "By the fitted force constants, the lowest optical mode at Γ is 88 cm⁻¹, moving the atoms mostly along b, with 91% of its kinetic energy on Hf (91% on Hf2); and the lowest mode of the waves that double the cell, at the zone-boundary point q = (1, 0, 0) ≡ (0, 1, 0), is 44 cm⁻¹, moving the atoms mostly along a, with 92% of its kinetic energy on Hf (58% on Hf2 and 34% on Hf1).", "A separate calculation of its harmonic spectrum, by frozen waves, found no imaginary mode at its own wavevectors.", "The remaining notes are on the crystal's structure and ground state.", "The crystal lies 25 meV per atom above another structure of this formula, one from our own calculations in space group Cmc2_1."]}, "run_times": {"this_property": ["Drawing of randomly displaced supercells: 2 s on 4 vCPUs (AMD EPYC).", "r²SCAN single point, 16 runs: from 25 s (64 atoms, 3 k-points) to 36 s (48 atoms, 2×2×2 k-mesh) on 4 vCPUs (AMD EPYC), summing to 8.1 min.", "r²SCAN single point, 74 runs: from 14 s (48 atoms, 9 k-points) to 60 s (80 atoms, 12 k-points) on 16 vCPUs (AMD EPYC), summing to 27 min.", "r²SCAN DFPT permittivity and Born charges with their ground state (16 atoms, 48 k-points, further k-points of its own for the field's response): 32 s on 16 vCPUs (AMD EPYC).", "phono3py and FourPhonon, phonon Boltzmann transport with three-phonon scattering and randomly sampled four-phonon processes, after a fit of force constants to given forces (16 atoms, 550 three-phonon q-points): 4.4 min on 16 vCPUs (Intel Xeon).", "Together these used 9.1 vCPU-hours."]}}